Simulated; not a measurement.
{"formula": "C14H8CdN4O4", "space_group": "P2_1/c", "property": "band gap under pressure", "method": {"name": "r²SCAN+rVV10, from cells of slightly less and more volume with the shape and atoms relaxed, at 0 K", "program": "dft", "known_error": "In our tests of r²SCAN on nine mostly stiff crystals without moments, the gap's dE/d ln V was on average 1.0 eV from the measured one and its dE/dP 7 meV per GPa, though a soft crystal's error per GPa can be many times that."}, "notes": ["The remaining notes are on the crystal's structure and ground state.", "The gap in r²SCAN+rVV10 is typically 20 to 30% too narrow, by our tests."], "caution": "Some of these results are doubtful; see the notes after them.", "values": {"gap_slope_with_pressure_meV_per_GPa": null, "gap_slope_with_log_volume_eV": null, "least_direct_gap_slope_with_log_volume_eV": 1.69, "hydrostatic_bulk_modulus_GPa": 23.1}, "structure": {"cell": {"a": 4.69, "b": 13.343, "c": 10.116, "beta": 99.77}, "sites": [["Cd", "2a", 0, 0, 0], ["C", "4e", 0.0433, 0.1879, 0.6513], ["C", "4e", 0.0283, 0.7133, 0.3498], ["C", "4e", 0.2829, 0.2286, 0.0162], ["C", "4e", 0.3744, 0.0883, 0.5339], ["C", "4e", 0.4157, 0.072, 0.4028], ["C", "4e", 0.4371, 0.0315, 0.7788], ["C", "4e", 0.4593, 0.0162, 0.6328], ["O", "4e", 0.2245, 0.5093, 0.3168], ["O", "4e", 0.3665, 0.5815, 0.651], ["N", "4e", 0.1231, 0.1617, 0.0662], ["N", "4e", 0.2422, 0.1786, 0.5656], ["H", "4e", 0.0324, 0.6249, 0.7978], ["H", "4e", 0.1767, 0.6753, 0.2967], ["H", "4e", 0.3391, 0.1271, 0.3262], ["H", "4e", 0.4326, 0.2123, 0.9489]], "relaxed_in": "r²SCAN+rVV10", "starting_structure": "a measured one from the Crystallography Open Database"}, "ground_state": {"method": "r²SCAN+rVV10", "program": "dft", "energy_above_hull_meV_per_atom": 215, "band_gap_eV": 3.62, "magnetic_order": "none"}, "notes_on_the_results": {"notes": ["With 2% less and more volume (steps of 0.02 in ln V), and the shape and atoms relaxed, the pressure changes by +0.48 and −0.45 GPa, which is a bulk modulus of 23.1 GPa. Each 1% of volume changes a by 1.10%, b by −0.16% and c by −0.01%, and the angles too.", "The r²SCAN+rVV10 gap changes by −100 meV when squeezed and by +85 meV when stretched. Those make no single slope, as the top of the valence bands moves to another k-point when stretched. The squeezed side alone gives a dE/d ln V of 5.01 eV and the stretched side 4.23, and neither counts as a result.", "The least direct gap changes by −36 meV when squeezed and by +32 meV when stretched, so its dE/d ln V is 1.69 eV and its dE/dP is −73.1 meV per GPa."]}, "run_times": {"this_property": ["r²SCAN+rVV10 relaxation in a fixed cell, 9 runs (62 atoms, 64 k-points): from 35 s (4 steps) to 85 s (9 steps) on 16 vCPUs (AMD EPYC), summing to 8.3 min.", "r²SCAN+rVV10 single point with band energies, 3 runs (62 atoms, 20 k-points): from 13 s (bands at 33 k-points) to 17 s (bands at 32 k-points) on 16 vCPUs (AMD EPYC), summing to 44 s.", "Together these used 2.4 vCPU-hours."]}}